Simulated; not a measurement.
{"formula": "Li2Cu2ThSe4", "space_group": "C2/m", "property": "relaxed structure and formation energy", "method": {"name": "r²SCAN", "program": "our DFT code", "known_error": "On compounds other than oxides and halides in our tests, it missed measured formation enthalpies by 0.06 eV per atom and volumes by 1.6% on average. Its competing phases and elements may have used any of our builds. Put on one zero, their energies agreed within 0.13 meV per atom in nine of ten, but about one magnetic run in fifty ended in another state."}, "notes": ["The values with spin–orbit coupling rest on a further run, with no atom moved. All the others leave it out. In our tests on ThN and ThTe, the coupling raised the formation energy by 0.01 eV per atom in our DFT code, but by 0.06 and 0.03 in VASP.", "The hull is built from a list of measured and predicted phases of these elements, in the same method. Most of those were relaxed by a learned potential and then loosely by DFT, which in a few left the potential's cell as it was.", "In our tests the cohesive energies of 22 transition metals missed by 0.4 eV per atom on average, and a compound carries its elements' errors in proportion.", "In our tests the cohesive energies of Th to Cm missed by up to 1 eV per atom.", "A label such as Se1 counts that element's sites, in the structure's order.", "The formation energy is relative to bcc Li, fcc Cu, fcc Th and trigonal Se.", "Our list of phases has no other structure of this formula, so none was compared.", "Thorium has no stable isotope, so this crystal is radioactive.", "r²SCAN puts Cu's and Ag's filled d levels too high, so such a compound's gap is typically 0.6 to 1.1 eV too narrow, and can close."], "structure": {"cell": {"a": 14.744, "b": 3.994, "c": 7.853, "beta": 121.54}, "sites": [["Li", "4i", 0.1387, 0, 0.7035], ["Cu", "4i", 0.3181, 0, 0.6192], ["Th", "2a", 0, 0, 0], ["Se", "4i", 0.2306, 0, 0.2485], ["Se", "4i", 0.4907, 0, 0.2593]], "relaxed_in": "r²SCAN", "before_relaxation": {"source": "a calculated one from the Alexandria database", "space_group": "C2/m", "cell": {"a": 14.787, "b": 3.998, "c": 7.792, "beta": 121.27}, "sites": [["Li", "4i", 0.1339, 0, 0.6801], ["Cu", "4i", 0.3189, 0, 0.6204], ["Th", "2a", 0, 0, 0], ["Se", "4i", 0.2299, 0, 0.243], ["Se", "4i", 0.4903, 0, 0.2625]]}}, "values": {"formation_energy_eV_per_atom": -1.169, "energy_above_hull_meV_per_atom": 50, "cohesive_energy_eV_per_atom": 4.17, "band_gap_eV": 1.04, "gap_is_direct": true, "least_direct_gap_eV": 1.04, "density_g_per_cm3": 5.8, "volume_Å3_per_atom": 21.9, "magnetic_order": "none", "formation_energy_with_spin_orbit_eV_per_atom": -1.167, "band_gap_with_spin_orbit_eV": 1.03, "least_direct_gap_with_spin_orbit_eV": 1.03, "dimensions_of_bonding": 3, "is_polar": false, "nearest_neighbours_Å": {"Cu–Se": 2.46, "Li–Se": 2.66, "Th–Se": 2.9}, "neighbours": {"Li": "4 Se (2 at 2.66 and 2 at 2.88 Å) and 1 Cu at 3.04 Å [LiSe₄, all to one side, with angles of 86, 88, 97 and 167°]", "Cu": "4 Se (1 at 2.46, 1 at 2.49 and 2 at 2.52 Å), 2 Cu at 2.76 Å, 1 Li at 3.04 Å and 2 Th at 3.43 Å [CuSe₄ tetrahedron, angles 104 to 113°]", "Th": "6 Se (2 at 2.90 and 4 at 2.91 Å) and 4 Cu at 3.43 Å [ThSe₆ octahedron, angles 87 to 93°]", "Se1": "3 Cu (1 at 2.49 and 2 at 2.52 Å), 2 Li at 2.66 Å and 1 Th at 2.90 Å", "Se2": "1 Cu at 2.46 Å, 2 Li at 2.88 Å and 2 Th at 2.91 Å"}, "shortest_distances_of_other_pairs_Å": {"Li–Li": 3.64, "Li–Th": 3.82, "Th–Th": 3.99}, "lowest_mixture_of_other_formulas": [{"formula": "Cu2Th3Se7", "space_group": "P6_3", "share_of_atoms": 0.444, "formation_energy_eV_per_atom": -1.59, "structure_is_by_analogy": true}, {"formula": "Li2Se", "space_group": "Fm-3m", "share_of_atoms": 0.333, "formation_energy_eV_per_atom": -1.429, "structure_is_from": "the Materials Project"}, {"formula": "Cu3Se2", "space_group": "P-42_1m", "share_of_atoms": 0.185, "formation_energy_eV_per_atom": -0.191, "structure_is_from": "the Materials Project"}, {"formula": "Cu", "share_of_atoms": 0.037}], "energy_above_that_mixture_meV_per_atom": 50}, "notes_on_the_results": {"notes": ["DFT reaches this structure both by itself and after a learned potential has taken the relaxation's first steps. No distortion of lower symmetry was looked for, except any that an order of spins or orbitals brings, so the crystal may be unstable against one.", "Through its 4 Se, Li shares edges with 2 Li, 1 Cu and 1 Th, and corners with 6 Cu and 4 Th. Through its 4 Se, Cu shares edges with 1 Li, 2 Cu and 2 Th, and corners with 6 Li, 2 Cu (Cu–Se–Cu 105°) and 1 Th. Through its 6 Se, Th shares edges with 2 Li, 4 Cu and 2 Th, and corners with 8 Li and 2 Cu.", "No moments survive from a start with parallel spins.", "The band gap is direct, at Γ."]}, "run_times": {"relaxation_and_ground_state": ["The learned potential PET-MAD, first guess at the structure, which DFT may not use (9 atoms): 13 s on 4 vCPUs (Intel Xeon).", "Our DFT code, r²SCAN single point, 4 runs (9 atoms): from 9 s (36 k-points) to 19 s (225 k-points) on 4 vCPUs (Intel Xeon), summing to 62 s.", "Our DFT code, r²SCAN relaxation, 2 runs (9 atoms, 48 k-points): 20 s (5 steps) and 30 s (6 steps) on 4 vCPUs (Intel Xeon).", "Our DFT code, r²SCAN single point with band energies, 2 runs (9 atoms, 48 k-points): 13 s (bands at 5 k-points) and 29 s (bands at 105 k-points) on 4 vCPUs (Intel Xeon).", "Our DFT code, r²SCAN+SOC single point with band energies (9 atoms, 36 k-points, bands at 8 k-points): 12 s on 16 vCPUs (Intel Xeon).", "Together these used 14 vCPU-minutes."]}}